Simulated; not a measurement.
{"step": "Ga–H + H on an anion → bare Ga + H₂, in a cell of charge +1", "site": "a dangling bond on Ga, backed by three N", "place": "0.7 Å into the GaN from interface 2, GaN(1-100) under SiO₂", "stack": "SiO₂ on GaN(1-100)", "series": ["the step X–H + H on an anion → bare X + H₂, in a cell of charge +1 (X is the site's own atom), at the dangling bonds in a stack of SiO₂ on GaN(1-100)"], "model": "The clean cell has 269 atoms and is 12.7 × 10.4 Å in the plane. It repeats 13 Å of GaN and 12 Å of amorphous SiO₂, with no vacuum. In the plane the GaN has r²SCAN's lattice constant (a = 3.184 Å). The film is one small, fully bonded network of about 2.2 g/cm³, which stands in for the glass. Each face has seven Ga–O and seven N–Si bonds to the film. The cell is one of 48 networks that were annealed by switching bonds under a model of springs, with four H atoms on chosen sorts of site. The learned potential PET-MAD relaxed the lowest, and r²SCAN chose among eight for a low energy, a clean gap, a small field in the channel and a usual density. The cell was aged until 47 anneals and pushes with PET-MAD proposed nothing that r²SCAN put 0.01 eV lower. r²SCAN then relaxed its atoms and its period. A real interface has many local structures, and this is only one.", "method": "Plane-wave PAW DFT in our DFT code, with waves that fade out about a cutoff of 510 eV and end at 561, the one k-point (¼, ¼, ¼) and 0.01 eV of Gaussian smearing. A model of springs sketched routes for this step, with its possible partners and the sides from which they meet. A learned potential followed those, and proposed 4 routes. The meta-GGA r²SCAN took a single point at each one's top, and relaxed the ends of the lowest 3, with all atoms free in a fixed lattice. It ran a climbing-image nudged elastic band of five inner images on 3 of them, and the one with about the lowest top is given, with a preference for the named bonds and for low ends. The screened hybrid HSE06 then relaxed that route's ends and band again. The values in the double range-separated hybrid HISS are single points on HSE06's structures. A charge's periodic images are removed by this study's own solution of Komsa and Pasquarello's model for layered dielectrics. A band edge is the bulk's in the same functional, lined up by the potential in its layer. Every functional's start, top and end were solved with a search for lower electronic states. This is one step at one site of one model, and another mechanism can be lower. The energies have no vibrations, tunnelling or temperature.", "known_errors": "Against 10 measured activation energies of H₂'s reaction with dangling bonds and of the H's loss, with zero-point terms, HSE06 was 0.35 eV off on average (16% of their size). That missed our marks, but beat predicting no change between like cases. The others' mean misses were: HISS 0.36 eV (17%), r²SCAN 0.39 eV (18%). At the Si and Ge of a channel, its barriers counted from H₂ in the gas were on average 0.33 eV too low (21%), and its energies to free an H atom 0.48 eV too high (18%). Some of the measured barriers count from H₂ dissolved in the oxide, which could move that first error by 0.1 eV (6%) either way. Those are all in Si, SiGe, SiC or SiO₂, and no other material's, passivant's or step's energy was checked. In 162 cases drawn at random, a wider search from another seed found a top over 0.1 eV lower in r²SCAN for 11, by up to 1.05 eV (65% of its barrier). In 124 cases, VASP's r²SCAN barrier on the same structures differed by 0.01 eV on average (0.9%). A site alone was relaxed once from the clean stack's structure, with no search for lower forms. ", "notes": ["In r²SCAN another route's start, with the reactants placed otherwise, lies 0.15 eV under this one's, so the barrier from there is that much higher."], "conventions": "The reaction energy is the end's less the start's. Each is this route's own local minimum, with the reactants or the products side by side, and their lowest form can lie well under it. Atoms keep their numbers in the clean stack, but for added ones and the site's own H, which follow those, and z runs across the layers. Each near atom is given in one periodic image, so a bond may cross the cell's edge. An IAO charge is an atom's charge in our DFT code's intrinsic atomic orbitals. This thin cell's gap is wider than the bulk's, so it can hold a carrier on atoms that it would leave in a thick layer.", "bonds_in_HSE06": {"broken": ["Ga10–H270", "O202–H271"], "formed": ["H270–H271"]}, "barrier_eV": {"HSE06": 0.07, "HISS": 0.11, "r²SCAN": 0.03}, "reverse_barrier_eV": {"HSE06": 0.3, "HISS": 0.35, "r²SCAN": 0.28}, "reaction_energy_eV": {"HSE06": -0.23, "HISS": -0.25, "r²SCAN": -0.26}, "eV over the neutral dangling bond alone, H₂ in the gas and a hole at the valence edge of GaN": {"start": {"HSE06": -2.6, "HISS": -3.11, "r²SCAN": -1.96}, "top": {"HSE06": -2.53, "HISS": -3.0, "r²SCAN": -1.93}, "end": {"HSE06": -2.83, "HISS": -3.35, "r²SCAN": -2.22}}, "agreement_of_the_functionals": {"spread_of_the_barrier": "0.08 eV, or 114% of HSE06's barrier", "all_give_the_reaction_energy_one_sign": true}, "paths": {"HSE06": {"distance_along_it_angstrom": [0.0, 0.19, 0.39, 0.67, 0.93, 1.26, 1.51], "uncorrected_energy_eV": [0.0, 0.02, 0.07, -0.04, -0.14, -0.2, -0.21], "lengths_angstrom": {"Ga10–H270": [1.59, 1.6, 1.67, 1.81, 1.91, 2.01, 2.07], "O202–H271": [1.03, 1.07, 1.24, 1.53, 1.73, 1.9, 2.0], "H270–H271": [1.28, 1.17, 0.97, 0.81, 0.78, 0.77, 0.77]}}, "r²SCAN": {"distance_along_it_angstrom": [0.0, 0.27, 0.52, 0.75, 0.96, 1.23, 1.44], "uncorrected_energy_eV": [0.0, 0.03, -0.04, -0.13, -0.19, -0.23, -0.24], "lengths_angstrom": {"Ga10–H270": [1.59, 1.66, 1.77, 1.87, 1.94, 2.02, 2.07], "O202–H271": [1.05, 1.22, 1.48, 1.67, 1.79, 1.9, 2.01], "H270–H271": [1.22, 0.98, 0.83, 0.79, 0.77, 0.77, 0.77]}}}, "hydrogen's_vibrations_in_r²SCAN": {"moving_atoms_with_all_others_held": ["H270", "H271"], "harmonic_modes_per_cm": {"start": [627, 842, 1166, 1192, 1734, 2280], "top": ["128i", 584, 997, 1319, 1622, 1807], "end": [392, 445, 492, 704, 830, 4038]}, "zero_point_energy_to_add_eV": {"barrier": {"H": -0.094, "D": -0.066}, "reverse_barrier": {"H": -0.036, "D": -0.025}, "reaction_energy": {"H": -0.058, "D": -0.041}}}, "rates": {"about": "Estimates as (kT/h) exp(−barrier/kT), with any zero-point term above, and with no entropy or tunnelling. They are for atoms that already lie as at that end, so the supply of a reactant isn't in them. A barrier under 0.15 eV has none, nor has a path with no top between its ends, or an end that is held or that lies over a dip. The isotope ratio is from the harmonic partition functions of the modes above. An error of 0.1 eV is a factor of 18 at 125 °C, and of 6 at 400 °C.", "reverse at 125 °C": {"log10_per_second": {"HSE06": 9.6, "HISS": 8.9, "r²SCAN": 9.8}, "spread_in_decades": 0.9, "rate_over_that_with_D_for_every_moving_H": 2.1}, "reverse at 400 °C": {"log10_per_second": {"HSE06": 11.2, "HISS": 10.8, "r²SCAN": 11.3}, "spread_in_decades": 0.5, "rate_over_that_with_D_for_every_moving_H": 2.0}}, "electrons_in_HSE06": {"gap of GaN, eV": 3.21, "start": {"iao_charges": {"H270": -0.16, "H271": 0.39, "Ga10": 0.71, "O202": -0.75}}, "top": {"iao_charges": {"H270": -0.11, "H271": 0.29, "Ga10": 0.8, "O202": -0.81}}, "end": {"iao_charges": {"H270": 0.07, "H271": 0.09, "Ga10": 0.9, "O202": -0.92}, "localised orbitals over the valence edge of GaN": [{"eV": 4.79, "spin": "both", "filling": 0.0, "largest_shares": {"Ga10": 0.13, "H271": 0.05, "H270": 0.05, "N32": 0.04}}]}}, "ends_in_HSE06": {"start": [{"atom": "H270", "bonds_angstrom": {"Ga10": 1.585}}, {"atom": "H271", "bonds_angstrom": {"O202": 1.026}}, {"atom": "Ga10", "bonds_angstrom": {"H270": 1.585, "N12": 1.944, "N32": 1.945, "N28": 1.948}, "bond_angles_degrees": [100.8, 108.2, 109.6, 111.1, 111.8, 114.9]}, {"atom": "O202", "bonds_angstrom": {"H271": 1.026, "Si199": 1.695, "Si190": 1.743}, "bond_angles_degrees": [109.4, 116.4, 127.4]}], "end": [{"atom": "H270", "bonds_angstrom": {"H271": 0.768}}, {"atom": "H271", "bonds_angstrom": {"H270": 0.768}}, {"atom": "Ga10", "bonds_angstrom": {"N28": 1.885, "N32": 1.892, "N12": 1.9}, "bond_angles_degrees": [112.1, 115.7, 115.9]}, {"atom": "O202", "bonds_angstrom": {"Si199": 1.611, "Si190": 1.64}, "bond_angles_degrees": [130.2]}]}, "near_atoms_in_HSE06_angstrom": {"start": {"H271": [-0.18, -0.18, -0.14], "H270": [0.65, 0.75, 0.16], "O202": [-0.54, -1.13, -0.3], "Ga10": [0.75, 0.95, 1.72], "Si199": [0.72, -2.25, -0.1], "O204": [2.04, -1.43, -0.42], "Si190": [-2.23, -1.38, 0.02], "O220": [-2.64, 0.13, 0.15], "N28": [-0.83, 0.26, 2.63], "N8": [0.72, -2.5, 1.61], "Ga9": [-2.44, 0.97, 1.77], "O268": [-0.8, 3.07, -0.45], "Ga26": [-0.81, -1.68, 2.62], "N32": [2.35, 0.21, 2.54], "N12": [0.72, 2.89, 1.84], "O207": [0.37, -3.34, -1.2], "Si197": [0.63, 3.54, 0.19], "O256": [1.97, 3.0, -0.5], "N7": [-2.38, -2.25, 1.54], "O269": [-2.67, -2.21, -1.26], "O262": [-0.73, -2.14, -3.15], "Ga45": [-0.83, 0.89, 4.49], "Ga29": [2.38, 3.48, 2.66], "Ga46": [2.37, 0.86, 4.41]}, "top, those over 0.1 Å from the start": {"H271": [0.0, 0.0, 0.0]}, "end, those over 0.1 Å from the start": {"H271": [0.44, 0.61, -0.11], "H270": [1.11, 0.99, -0.14], "O202": [-0.56, -1.12, -0.16], "Ga10": [0.75, 0.97, 1.89], "Si199": [0.67, -2.16, -0.09], "O220": [-2.74, 0.11, 0.16]}}, "other_routes_in_r²SCAN": ["Its top lies 0.11 eV over the given one's.", "Its top lies 0.14 eV over the given one's."], "run_times": ["r²SCAN relaxation in our DFT code (269 atoms): 61 s on 16 vCPUs (AMD EPYC).", "r²SCAN single point with a search for lower states in our DFT code, 5 runs (268 to 270 atoms): 144 to 283 s each on 16 vCPUs (AMD EPYC, Intel Xeon 6975P-C).", "sketches of the reaction's routes from a model of springs: 4 s on 2 vCPUs (AMD EPYC).", "searches for saddles and their ends with a learned potential, and not DFT (270 atoms): 57 s on one shared H100.", "r²SCAN single point in our DFT code, 4 runs (270 atoms): 58 to 160 s each on 16 vCPUs (AMD EPYC, Intel Xeon).", "r²SCAN relaxation of a reaction's end in our DFT code, 7 runs (268 to 270 atoms): 66 to 237 s each on 16 vCPUs (AMD EPYC, Intel Xeon 6975P-C, Intel Xeon Platinum 8488C).", "r²SCAN elastic band in our DFT code, 3 runs (270 atoms): 871 to 2,485 s each on 16 vCPUs (Intel Xeon).", "HSE06 relaxation in our DFT code (269 atoms): 459 s on 16 vCPUs (AMD EPYC).", "HSE06 single point with a search for lower states in our DFT code, 2 runs (268 to 269 atoms): 39 to 43 s each on one H200.", "HSE06 relaxation of a reaction's end in our DFT code, 2 runs (270 atoms): 412 to 413 s each on 16 vCPUs (AMD EPYC).", "HSE06 elastic band in our DFT code (270 atoms): 2,196 s on 32 vCPUs (AMD EPYC).", "HSE06 single point with a search for lower states in our DFT code, 3 runs (270 atoms): 42 s each on one H100.", "HSE06 relaxation of a reaction's end in our DFT code (268 atoms): 22 s on one H200.", "HISS single point with a search for lower states in our DFT code, 3 runs (270 atoms): 57 s each on one H100.", "HISS single point with a search for lower states in our DFT code, 2 runs (268 to 269 atoms): 53 to 66 s each on one H200.", "r²SCAN displacements of hydrogen in our DFT code, 3 runs (270 atoms): 444 to 790 s each on 16 vCPUs (Intel Xeon)."]}